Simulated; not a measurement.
{"formula": "BaErFe4O7", "space_group": "C2", "property": "relaxed structure and formation energy", "method": {"name": "r²SCAN+U (U = 2.5 eV on Fe)", "program": "our DFT code", "known_error": "On oxides and halides with a U in our tests, it missed measured formation enthalpies by 0.03 eV per atom and volumes by 1% on average. Its competing phases and elements may have used any of our builds. Put on one zero, their energies agreed within 0.13 meV per atom in nine of ten, but about one magnetic run in fifty ended in another state."}, "notes": ["A learned potential took the relaxation's first steps, and DFT finished it. No distortion of lower symmetry was looked for, except any that an order of spins or orbitals brings, so the crystal may be unstable against one.", "The hull is built from a list of measured and predicted phases of these elements, in the same method. Most of those were relaxed by a learned potential and then loosely by DFT, which in a few left the potential's cell as it was.", "The energies of the metals with a U, and of O₂, F₂ and Cl₂, each have a shift that is fitted to measured formation enthalpies.", "A label such as Fe1 counts that element's sites, in the structure's order.", "The formation energy is relative to bcc Ba, hcp Er (taken without spin, though weak 5d moments would lower that metal by about 20 meV per atom in r²SCAN with 4f frozen), Fe's fitted energy and O₂'s fitted energy.", "Er is calculated as trivalent, with its 4f electrons held in the core, so their moment and levels are left out. Its PAW file is pslibrary's, regenerated with an added f projector that was set by agreement with VASP.", "Holding 4f in the core leaves false steps in formation energy from one lanthanide to the next. In our tests against measurement, and relative to La₂O₃, the sesquioxides in plain r²SCAN are bound too weakly by 0.4 eV for each Pr, 0.25 for Nd and 0.1 for Sm, and too strongly by up to 0.1 for Tb to Er and 0.2 for Tm. Gd's and Lu's, with 4f in the valence, are 0.15 and 0.2 too weak on that scale. The steps are smaller in alloys. The energy above the hull mostly cancels these steps. A frozen 4f shell overstates the lanthanides' contraction. In our r²SCAN tests against measured cells, insulators' volumes were typically 2% too large with Pr or Nd and 1 to 2% too small with Dy to Tm, against 0.5% too large with Y, La or Lu.", "Its gap is called direct or indirect in the zone of the magnetic cell, which is twice as large as the crystal's primitive cell and folds its bands.", "In our tests on oxides, the gap in r²SCAN with a U missed measured ones by 0.5 eV on average, and was about as often too wide as too narrow.", "r²SCAN+U can choose the wrong magnetic order, or give one to a crystal that really has none.", "With a U, an order of the d orbitals can distort a crystal far more than it really does."], "caution": "Some of these results are doubtful; see the notes after them.", "structure": {"cell": {"a": 8.521, "b": 9.357, "c": 6.022, "beta": 132.42}, "sites": [["Ba", "2a", 0, 0, 0], ["Er", "2b", 0, 0.7479, 0.5], ["Fe", "4c", 0.0233, 0.354, 0.7465], ["Fe", "4c", 0.2452, 0.6123, 0.2606], ["O", "2a", 0, 0.4788, 0], ["O", "2b", 0, 0.5038, 0.5], ["O", "2b", 0, 0.9839, 0.5], ["O", "4c", 0.2001, 0.2235, 0.4104], ["O", "4c", 0.2004, 0.7703, 0.9988]], "relaxed_in": "r²SCAN+U (U = 2.5 eV on Fe)", "before_relaxation": {"source": "a calculated one from the Materials Project", "space_group": "I-4", "cell": {"a": 6.333, "c": 9.294}, "sites": [["Ba", "2a", 0, 0, 0], ["Er", "2c", 0, 0.5, 0.25], ["Fe", "8g", 0.0295, 0.2595, 0.6295], ["O", "2b", 0, 0, 0.5], ["O", "4f", 0, 0.5, 0.006], ["O", "8g", 0.198, 0.203, 0.2271]]}}, "values": {"formation_energy_eV_per_atom": -2.245, "energy_above_hull_meV_per_atom": 47, "band_gap_eV": 1.23, "gap_is_direct": false, "least_direct_gap_eV": 1.35, "density_g_per_cm3": 6.0, "volume_Å3_per_atom": 13.63, "magnetic_order_without_4f_moments": "antiferromagnetic", "kind_of_order_is_decided_in_this_method": true, "net_moment_without_4f_moments_μB_per_formula_unit": 0.0, "dimensions_of_bonding": 3, "is_polar": true, "nearest_neighbours_Å": {"Fe–O": 1.89, "Er–O": 2.21, "Ba–O": 2.75}, "neighbours": {"Ba": "8 O at 2.75 to 3.15 Å [4 more O at 3.59 to 3.69 Å]", "Er": "6 O at 2.21 to 2.28 Å [ErO₆ octahedron, angles 84 to 96°]", "Fe1": "4 O at 1.89 to 2.04 Å and 1 Fe at 2.72 Å [FeO₄ tetrahedron, angles 98 to 122°]", "Fe2": "4 O (2 at 1.99 and 2 at 2.00 Å) [FeO₄ tetrahedron, angles 101 to 123°]", "O1": "4 Fe (2 at 1.99 and 2 at 2.04 Å)", "O2 and O3": "2 Fe at 1.95 to 2.00 Å (88 to 106° apart), 1 Er at 2.21 to 2.28 Å and 2 Ba at 3.01 to 3.15 Å", "O4 and O5": "2 Fe at 1.89 to 2.00 Å (101 to 108° apart), 1 Er at 2.24 to 2.25 Å and 1 Ba at 2.75 to 2.78 Å"}, "shortest_distances_of_other_pairs_Å": {"Er–Fe": 3.48, "Ba–Fe": 3.51, "Ba–Er": 3.82}, "lowest_mixture_of_other_formulas": [{"formula": "BaFe2O4", "space_group": "Cmc2_1", "share_of_atoms": 0.538, "formation_energy_eV_per_atom": -2.172, "structure_is_from": "the Materials Project"}, {"formula": "ErFeO3", "space_group": "Pnma", "share_of_atoms": 0.385, "formation_energy_eV_per_atom": -2.917, "structure_is_from": "the Materials Project"}, {"formula": "Fe", "share_of_atoms": 0.077}], "energy_above_that_mixture_meV_per_atom": 47}, "notes_on_the_results": {"notes": ["The crystal's relaxation began in space group I-4 with 13 atoms in the primitive cell, and didn't keep that symmetry.", "Through its 8 O, Ba shares edges with 4 Er and 4 Fe, and corners with 4 Ba and 8 Fe. Through its 6 O, Er shares edges with 4 Ba, and corners with 12 Fe. Through its 4 O, each Fe shares an edge with 1 Ba, and corners with 2 Ba, 3 Er and 6 Fe (Fe–O–Fe 88 to 112°).", "Another structure of this formula, one from the Materials Project in space group P1, lies 2 meV per atom below the crystal, which counts as a tie, and has nearly the same volume.", "The lowest calculated mixture of competing phases rests on the fitted energy of Fe, with which that metal's compounds are usually off by 0.1 eV for each of its atoms, and seldom by over 0.3. Alloys and other metal-rich compounds of Fe are left out in r²SCAN+U, and one of them might lower the mixture.", "Occupations of the d shells' natural orbitals, out of 1 for each spin, with U = 2.5 eV on Fe: Fe2, majority 1.00, 0.99 × 3, 0.98 and minority 0.97, 0.14, 0.08 × 2, 0.06; Fe1, majority 1.00 × 2, 0.99 × 2, 0.98 and minority 0.56, 0.18, 0.17, 0.10, 0.08.", "The electrons with a U may settle in several states, and this is the lowest that a search found in this cell. The orbitals with a U have less symmetry than the starting structure, and the atoms were free to follow."]}, "run_times": {"relaxation_and_ground_state": ["The learned potential PET-OMat, first guess at the structure, which DFT may not use (13 atoms): 7 s on 4 vCPUs (AMD EPYC).", "Our DFT code, r²SCAN+U single point, 6 runs (spin-polarised): from 51 s (13 atoms, 4×4×4 k-mesh) to 3.0 min (26 atoms, 24 k-points, light settings) on 4 vCPUs (AMD EPYC), summing to 9.9 min.", "Our DFT code, r²SCAN+U search for the lowest filling of the orbitals, 3 runs (spin-polarised, light settings): from 65 s (26 atoms, 8 k-points) to 3.1 min (13 atoms, 16 k-points) on 4 vCPUs (AMD EPYC), summing to 5.8 min.", "Our DFT code, r²SCAN+U single point, 15 runs: from 12 s (13 atoms, 48 k-points, light settings) to 53 s (26 atoms, 24 k-points, spin-polarised, light settings) on 4 vCPUs (AMD EPYC), summing to 7.2 min.", "Our DFT code, r²SCAN+U single point, 12 runs (spin-polarised): from 16 s (26 atoms, 30 k-points, light settings) to 66 s (26 atoms, 108 k-points) on 16 vCPUs (AMD EPYC), summing to 5.2 min.", "Our DFT code, r²SCAN+U relaxation, 7 runs (spin-polarised): from 26 s (13 atoms, 48 k-points, 5 steps) to 2.6 min (26 atoms, 72 k-points, 12 steps) on 16 vCPUs, summing to 8.8 min.", "Our DFT code, r²SCAN+U relaxation (13 atoms, 5×5×5 k-mesh, spin-polarised, 24 steps): 21 min on 16 vCPUs (AMD EPYC).", "Our DFT code, r²SCAN+U single point with band energies, 2 runs (26 atoms, 108 k-points, spin-polarised): 36 s (bands at 29 k-points) and 55 s (bands at 78 k-points) on 16 vCPUs (AMD EPYC).", "Together these used 11 vCPU-hours."]}}